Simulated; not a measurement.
{"formula": "Bi3TeS2", "space_group": "P-3m1", "property": "relaxed structure and formation energy", "method": {"name": "r²SCAN+rVV10", "program": "dft", "known_error": "On layered crystals in our tests, it missed measured formation enthalpies by 0.08 eV per atom and volumes by 1.9% on average. Its competing phases and elements may have used any of our builds. Put on one zero, their energies agreed within 0.13 meV per atom in nine of ten, but about one magnetic run in fifty ended in another state."}, "notes": ["The values with spin–orbit coupling rest on a further run, with no atom moved. All the others leave it out. In our tests on four compounds of Pb, formation energies lay 0.12 eV per atom below measured enthalpies on average without the coupling, and 0.03 below with it.", "The hull is built from a list of measured and predicted phases of these elements, in the same method. Most of those were relaxed by a learned potential and then loosely by DFT, which in a few left the potential's cell as it was.", "Without spin–orbit coupling, which lowers free atoms of Tl, Pb, Bi and Po, the cohesive energy is too high.", "A label such as Bi1 counts that element's sites, in the structure's order.", "The formation energy is relative to rhombohedral Bi, trigonal Te and orthorhombic S₈.", "Our list of phases has no other structure of this formula, so none was compared.", "Its two gaps alone don't show whether spin–orbit coupling has inverted the bands."], "caution": "Some of these results are doubtful; see the notes after them.", "structure": {"cell": {"a": 4.193, "c": 23.684}, "sites": [["Bi", "2c", 0, 0, 0.1115], ["Bi", "2d", "1/3", "2/3", 0.2606], ["Bi", "2d", "1/3", "2/3", 0.5372], ["Te", "2c", 0, 0, 0.3375], ["S", "2d", "1/3", "2/3", 0.0561], ["S", "2d", "1/3", "2/3", 0.8127]], "relaxed_in": "r²SCAN+rVV10", "before_relaxation": {"source": "a calculated one, made by putting other elements into a structure from the Materials Project or the Crystallography Open Database and relaxing it with the learned potential PET-OMat", "space_group": "P-3m1", "cell": {"a": 4.262, "c": 24.063}, "sites": [["Bi", "2c", 0, 0, 0.126], ["Bi", "2d", "1/3", "2/3", 0.2722], ["Bi", "2d", "1/3", "2/3", 0.5371], ["Te", "2c", 0, 0, 0.3476], ["S", "2d", "1/3", "2/3", 0.0723], ["S", "2d", "1/3", "2/3", 0.7992]]}}, "values": {"formation_energy_eV_per_atom": -0.295, "energy_above_hull_meV_per_atom": 36, "cohesive_energy_eV_per_atom": 3.01, "band_gap_eV": 0.0, "states_at_fermi_level_per_eV_per_atom": 0.04, "unenhanced_sommerfeld_coefficient_mJ_per_K2_per_mol_of_atoms": 0.1, "density_g_per_cm3": 7.54, "volume_Å3_per_atom": 30.05, "magnetic_order": "none", "formation_energy_with_spin_orbit_eV_per_atom": -0.214, "band_gap_with_spin_orbit_eV": 0.1, "dimensions_of_bonding": 2, "is_polar": false, "nearest_neighbours_Å": {"Bi–S": 2.75, "Bi–Bi": 2.99, "Bi–Te": 3.03}, "neighbours": {"Bi1": "6 S (3 at 2.75 and 3 at 3.01 Å) [BiS₆ octahedron, angles 86 to 99°]", "Bi2": "3 S at 2.98 Å and 3 Te at 3.03 Å", "Bi3": "3 Bi at 2.99 Å [trigonal pyramid]", "Te": "3 Bi at 3.03 Å", "S1": "3 Bi at 2.75 Å", "S2": "6 Bi (3 at 2.98 and 3 at 3.01 Å)"}, "lowest_mixture_of_other_formulas": [{"formula": "Bi2S3", "space_group": "Pnma", "share_of_atoms": 0.556, "formation_energy_eV_per_atom": -0.454, "structure_is_from": "the Materials Project"}, {"formula": "Bi4Te3", "space_group": "R-3m", "share_of_atoms": 0.389, "formation_energy_eV_per_atom": -0.202, "structure_is_from": "the Materials Project"}, {"formula": "Bi", "share_of_atoms": 0.056}], "energy_above_that_mixture_meV_per_atom": 36}, "notes_on_the_results": {"notes": ["DFT reaches this structure both by itself and after a learned potential has taken the relaxation's first steps. No distortion of lower symmetry was looked for, except any that an order of spins or orbitals brings, so the crystal may be unstable against one.", "The states at the Fermi level are averaged over about 0.1 eV. Its bands overlap so little that this average may be what gives it most of them, so they and the Sommerfeld coefficient are only rough.", "Through its 6 S, Bi1 shares edges with 9 Bi, and corners with 3 Bi (Bi–S–Bi 179°). Through its 3 Te and 3 S, Bi2 shares edges with 9 Bi, and corners with 3 Bi (Bi–S–Bi 179°).", "The strongest bonds, judged by their lengths, form layers, and the shortest contact between those is S–S at 3.59 Å.", "No moments survive from a start with parallel spins.", "Any gap is under 0.05 eV, as the valence and conduction bands touch or nearly do.", "Its bands, in r²SCAN+rVV10, touch or overlap only slightly, and that functional can close a real gap."]}, "run_times": {"relaxation_and_ground_state": ["r²SCAN+rVV10 single point, 3 runs (12 atoms): from 9 s (144 k-points, light settings) to 13 s (27 k-points, spin-polarised) on 4 vCPUs (AMD EPYC), summing to 35 s.", "r²SCAN+rVV10 single point (12 atoms, 144 k-points, spin-polarised, light settings): 8 s on 16 vCPUs (AMD EPYC).", "r²SCAN+rVV10 relaxation, 3 runs (12 atoms): from 10 s (98 k-points, 7 steps) to 15 s (144 k-points, 8 steps) on 16 vCPUs (AMD EPYC), summing to 35 s.", "r²SCAN+rVV10 single point with band energies, 3 runs (12 atoms, 200 k-points): from 8 s (bands at 7 k-points) to 18 s (bands at 231 k-points) on 16 vCPUs (AMD EPYC), summing to 39 s.", "r²SCAN+rVV10 single point with density of states (12 atoms, 98 k-points, 784-point k-mesh for the density of states): 10 s on 16 vCPUs (AMD EPYC).", "r²SCAN+rVV10+SOC single point with density of states (12 atoms, 98 k-points, 784-point k-mesh for the density of states): 2.3 min on 16 vCPUs (AMD EPYC).", "r²SCAN+rVV10+SOC single point with band energies, 2 runs (12 atoms, 98 k-points): 16 s (bands at 10 k-points) and 17 s (with a search for the band edges over many further k-points) on 16 vCPUs (AMD EPYC).", "Together these used 72 vCPU-minutes."]}}